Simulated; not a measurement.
{"formula": "Sr3Al3Si2", "space_group": "Cmcm", "property": "orbital make-up of the electronic states", "method": {"name": "r²SCAN, with Löwdin's projections of the states", "program": "our DFT code", "known_error": "In our tests on 61 crystals, our DFT code and VASP agreed within 0.05 eV on a centre and 1 point on a share nine times in ten, but another choice of orbitals often changes a share by 10 to 60% of itself, and typically moves a centre by 0.1 eV, or by 0.3 for an early metal's d and 0.7 for a metal's p."}, "notes": ["Our DFT code projects the states on free atoms' orbitals, made orthogonal by Löwdin's method, and our own script averages over energy, so counts and shares are approximate.", "A shell's centre is the mean energy of the middle 80% of its filled states, over all its element's atoms, and its marks are the means around their 10% and 90% points. Its count includes its share of the bonds, so a formally empty shell has one too.", "Energies are from the Fermi level, and states are counted down to −17 eV. A shell may have gaps between its marks, so its centre is a mean and needn't be a level. Weight in a distant band can pull a mark far out, and the centre too.", "Densities of states are of both spins, and are converged to about 5%, except beside narrow peaks and in dips. Those at the Fermi level are averaged over about 0.1 eV, so beside a steep edge they take in its tail.", "The rest of the states lies in shells that aren't named, such as most elements' outer s, or in no orbital, as between the atoms. Most metals' empty p shells aren't projected on, so their neighbours' counts and shares take in part of that weight.", "The empty d shell of Sr is projected on for the shares, and not for the counts.", "The d shell of Sr is wide enough to take in part of the neighbours' states, so its weight at the Fermi level can be too high."], "values": {"filled_shells": {"Al 3p": {"electrons_per_atom": 2.6, "centre_eV": -2.53, "lower_mark_eV": -7.1, "upper_mark_eV": -0.7}, "Si 3p": {"electrons_per_atom": 3.5, "centre_eV": -2.76, "lower_mark_eV": -5.6, "upper_mark_eV": -1.2}}, "states_at_the_fermi_level_per_eV_per_atom": 0.35, "mean_states_per_eV_per_atom_in_ranges_from_the_fermi_level": {"−1.5 to 0 eV": 0.37, "−0.3 to 0 eV": 0.22, "0 to 0.3 eV": 0.47, "0 to 1.5 eV": 0.5}, "shares_at_the_fermi_level_percent": {"Sr 4d": 48, "Al 3p": 33, "Si 3p": 9, "the rest": 10}, "states_at_the_fermi_level_per_eV_per_atom_of_its_element": {"Sr 4d": 0.44, "Al 3p": 0.3, "Si 3p": 0.12}}, "structure": {"cell": {"a": 4.216, "b": 12.285, "c": 16.567}, "sites": [["Sr", "4c", 0, 0.0357, 0.25], ["Sr", "8f", 0, 0.3402, 0.0936], ["Al", "4c", 0, 0.7545, 0.25], ["Al", "8f", 0, 0.0677, 0.0567], ["Si", "8f", 0, 0.3638, 0.6196]], "relaxed_in": "r²SCAN", "starting_structure": "a calculated one from the Alexandria database"}, "ground_state": {"method": "r²SCAN", "program": "our DFT code", "energy_above_hull_meV_per_atom": 45, "magnetic_order": "none"}, "notes_on_the_results": {"notes": ["Within 1.5 eV of the Fermi level the density of states, per eV and atom and averaged over about 0.1 eV, is highest (0.69) at +1.45 eV. Within 1.5 eV of the Fermi level it is lowest (0.20) at −0.20 eV."]}, "run_times": {"this_property": ["Our DFT code, r²SCAN single point with density of states, 2 runs (16 atoms, 243 k-points, 1,156-point k-mesh for the density of states): 53 to 67 s each on 16 vCPUs (AMD EPYC).", "Of these, the runs added for the analysis of the shells (methods run: r²SCAN) used 18 vCPU-minutes.", "Of these, the runs added for the analysis of the Fermi level (methods run: r²SCAN) used 14 vCPU-minutes.", "A calculation may also rest on runs that weren't added for it."]}}